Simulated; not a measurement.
{"step": "SiH2F* → SiH2* + F*", "face": "C54-TiSi₂(111)", "about": "Part of a network of reactions for the thermal atomic layer deposition of TiSi2 on itself. The slab was cut from the crystal at rev-vdW-DF2's lattice (a = 4.805, b = 8.267, c = 8.541 Å), and is 6.9 Å thick, with its lowest 42% of atoms held and Si outermost. In rev-vdW-DF2 it had the lowest surface energy of 26 endings of 9 low-index faces that aren't polar, each in its smallest cell, at chemical potentials midway between those of the film's equilibria with its two neighbouring solids. In rev-vdW-DF2's tests of this slab with Cl, CO and an adatom, a finer k-mesh than the energies' moved an energy of adsorption by up to 0.01 eV (1.1%), a wider cell (where the site was the same) by 0.006 eV (0.5%), and more held layers by 0.04 eV (3.5%), where the percentages are of those energies' mean size. The film is taken to be this form of the crystal, though it may grow in another, or be amorphous.", "method": "Plane-wave PAW DFT in our DFT code. rev-vdW-DF2 made the structures and vibrations, from starts that learned potentials proposed, and r²SCAN+rVV10, optB88-vdW and RPBE are single points on those structures. optB88-vdW is close kin to rev-vdW-DF2, so their agreement shows little, and RPBE has no dispersion, so it binds large fragments too weakly. A star marks what is adsorbed. Each fragment is alone in its cell on a clean face, where a film that grows is crowded and rough. Energies are electronic, with no zero-point energy unless they say so. The slab is Ti24Si48, with its lowest 30 atoms held, in a cell of 1.36 nm² by 22.5 Å, with a dipole correction. Its k-mesh is 2×2 shifted for structures and 3×3 for energies, which are extrapolated from a Gaussian smearing of 0.2 eV. Each energy had a search for lower electronic states. rev-vdW-DF2's also tested for a magnet, and the other methods have spin only where it found one. Wavenumbers are with the slab held still, so by the reduced mass the stretch of a bond to one of its atoms is too low, by up to about half where that atom is much the lighter. Reactants and products are each at their lowest found, and apart, from runs that aren't among those timed here. Atoms count as bonded within 1.22 times the sum of their covalent radii plus 0.1 Å, and hollows of different stacking aren't told apart.", "search": "The learned potential PET-MAD began 18 scans and 40 guesses with the bonds half made, and refined the lowest, which it also tried at 24 other places. Another learned potential climbed from 32 copies of the lowest tops. DFT tried 2 of the lowest paths, and a lower one may exist. Moves between sites and conformers are taken to be faster than the step. One calculator jumped between all these structures, which is the likely cause of any warning on its trajectory's energy.", "known_errors": ["Against 15 barriers of small molecules on Ru, Rh, Ir and NiAl, derived from measurements (three are those of functionals that match molecular beams, one of them RPBE), the mean absolute error was 0.41 eV (46% of the mean size) in rev-vdW-DF2, 0.50 (55%) in r²SCAN+rVV10, 0.35 (39%) in optB88-vdW and 0.16 (18%) in RPBE. On average rev-vdW-DF2 put the 7 from the gas 0.56 eV (77%) too low, the 5 splittings on the surface 0.29 eV (31%) too low and the 3 recombinations 0.28 eV (22%) too high. In rev-vdW-DF2, 29 differences between them of over 0.2 eV (0.87 on average) were 58% off, and 86% had the right sign. So rev-vdW-DF2 missed our pass mark (0.2 eV and 25%, with differences under 50% off and 85% right in sign). RPBE met it. Trends between faces are barely tested. No measured case had a halogen, a precursor or a large ligand, or was on Mo or a silicide.", "A random 162 steps were searched again on PET-MAD alone, about three times as hard and from another seed. In rev-vdW-DF2 its top was over 0.1 eV lower (about 14% of a typical barrier) in 24, and that much higher in 11. Only 10 of the lower ones were converged saddles that lead to the products, and those were at most 0.5 eV lower.", "As a test of the program alone, VASP made r²SCAN+rVV10 single points on the same structures for 1099 steps of smaller fragments without spin. Its barriers differed from our DFT code's by a mean 0.004 eV (0.6% of their mean size), and by at most 0.03."], "outcome": "The top is a saddle that was converged on DFT's forces, with a negative curvature along its mode. DFT relaxations from its two sides gave the structures before and after it. Those could stop at 0.05 eV/Å, so either may be a shelf and no true minimum.", "top_above_the_reactants_eV": {"rev-vdW-DF2": 0.3, "r²SCAN+rVV10": 0.4, "optB88-vdW": 0.31, "RPBE": 0.23, "range": "0.17 eV, 55% of their mean size (0.10 eV without RPBE)"}, "reaction_energy_eV": {"rev-vdW-DF2": 0.09, "r²SCAN+rVV10": 0.12, "optB88-vdW": 0.08, "RPBE": -0.06, "range": "0.18 eV, of values near zero (0.04 eV without RPBE)", "signs": "differ, but only by RPBE's"}, "rates": {"about": "By transition-state theory, at kT/h over the highest in free energy of the top and the two sides, with no tunnelling, diffusion or count of equivalent paths. Where two fragments meet, a constant is per site, and is to be multiplied by both coverages. The adsorbate's atoms vibrate harmonically on a rigid slab, with imaginary modes and those under 50 cm⁻¹ raised to that, which understates the entropy of what is loosely bound.", "°C": [200, 300, 400], "forward": {"rev-vdW-DF2_zero_point_change_to_the_top_eV": -0.04, "rev-vdW-DF2_prefactor_over_the_top_at_300_°C_per_s": "4.3e+12", "log10_rate_constant_per_s": {"rev-vdW-DF2": [9.8, 10.3, 10.7], "r²SCAN+rVV10": [8.7, 9.4, 9.9], "optB88-vdW": [9.7, 10.3, 10.7], "RPBE": [10.5, 10.9, 11.2], "range": [1.8, 1.5, 1.3], "range_without_RPBE": [1.1, 0.9, 0.8]}}, "backward": {"rev-vdW-DF2_zero_point_change_to_the_top_eV": 0.01, "rev-vdW-DF2_prefactor_over_the_top_at_300_°C_per_s": "2.3e+12", "log10_rate_constant_per_s": {"rev-vdW-DF2": [10.0, 10.4, 10.7], "r²SCAN+rVV10": [9.2, 9.8, 10.1], "optB88-vdW": [9.9, 10.3, 10.6], "RPBE": [9.1, 9.7, 10.0], "range": [0.9, 0.7, 0.7], "range_without_RPBE": [0.8, 0.6, 0.6]}}}, "in_rev-vdW-DF2": {"apart": {"SiH2F*": "Si to 1 Si and 1 Ti; H to 1 Ti", "F*": "F to 1 Si", "SiH2*": "Si to 2 Si and 1 Ti"}, "along_the_path": {"before": {"eV_against_the_top_on_the_structures_mesh": -0.32, "parting_F1–Si2_Å": 1.65, "bonded": "Si to 2 Si and 1 Ti"}, "top": {"eV_against_the_top_on_the_structures_mesh": 0.0, "parting_F1–Si2_Å": 2.19, "bonded": "F to 1 Si; Si to 2 Si and 1 Ti"}, "after": {"eV_against_the_top_on_the_structures_mesh": -0.24, "parting_F1–Si2_Å": 3.43, "bonded": "F to 1 Si; Si to 2 Si and 1 Ti"}}, "at_the_top": {"bonds_to_the_slab_Å": {"F1–Si(s)": [1.75], "Si2–Ti(s)": [2.5], "Si2–Si(s)": [2.66, 2.84]}, "own_bonds_Å": {"F1–Si2": 2.19, "Si2–H3": 1.5, "Si2–H4": 1.5}, "bader_charge_e": -0.74, "bader_charges_e": {"F1": -0.88, "Si2": 1.43, "H3": -0.64, "H4": -0.64}, "work_function_eV": {"clean": 4.68, "with_it": 4.8}, "d_band_centre_of_the_bonded_atoms_when_clean_eV": 1.13, "largest_move_of_a_slab_atom_Å": 0.3, "wavenumbers_cm-1": "141i 73 137 146 286 426 462 545 709 928 2100 2112", "structure_Å": "F1 0.00 0.00 1.83; Si2 -1.44 -1.61 1.45; H3 -0.74 -2.60 2.34; H4 -2.39 -0.86 2.34; Si(s) -0.12 0.57 0.18; Ti(s) -1.45 -1.39 -1.03; Si(s) -3.09 -3.12 0.03"}}, "run_times": ["a search for a fragment's poses with the learned potential PET-MAD (76 atoms): 120 s on 16 vCPUs (AMD EPYC).", "a search for a step's saddles with the learned potential PET-MAD (76 atoms): 459 s on 16 vCPUs (AMD EPYC).", "rev-vdW-DF2 search for a saddle and its ends in our DFT code, with the learned potential PET-MAD choosing the steps (76 atoms): 569 s on 16 vCPUs (AMD EPYC).", "rev-vdW-DF2 relaxation of a slab in our DFT code (72 atoms): 25 s on 16 vCPUs (AMD EPYC).", "rev-vdW-DF2 single point on a slab in our DFT code, with a search for lower electronic states, 3 runs (72 to 76 atoms): 15 to 252 s each on 16 vCPUs (AMD EPYC).", "r²SCAN+rVV10 single point on a slab in our DFT code, with a search for lower electronic states, 2 runs (72 to 76 atoms): 68 to 153 s each on 16 vCPUs (AMD EPYC).", "optB88-vdW single point on a slab in our DFT code, with a search for lower electronic states, 2 runs (72 to 76 atoms): 23 to 48 s each on 16 vCPUs (AMD EPYC).", "RPBE single point on a slab in our DFT code, with a search for lower electronic states, 2 runs (72 to 76 atoms): 31 to 53 s each on 16 vCPUs (AMD EPYC).", "searches for saddles and their ends with a learned potential, and not DFT (76 atoms): 23 s on one shared H100.", "rev-vdW-DF2 force constants of an adsorbate by finite differences in our DFT code (76 atoms): 365 s on 16 vCPUs (AMD EPYC)."]}